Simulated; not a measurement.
{"formula": "C9H19AlN2", "space_group": "Pmmn", "property": "effective masses", "method": {"name": "r²SCAN+rVV10 without spin–orbit coupling or phonons, as the bare bands' conductivity masses, averaged over each edge's carriers at 300 K", "program": "The DFT code and BoltzTraP2 26.3.1", "known_error": "We have no test on crystals of molecules or on bands as narrow as its electrons', whose masses depend strongly on the functional, and whose real carriers often hop as small polarons."}, "notes": ["A carrier's mass is the harmonic mean over directions.", "The distance to the next band is the least at one k-point, among the states within 0.1 eV of the edge.", "Values are capped at 50 mₑ. A heavier mass is only rough, and the interpolation's noise can make it far too light.", "Coordinates of k are in the reciprocal axes of the conventional cell.", "The remaining notes are on the crystal's structure and ground state.", "In a crystal of molecules, the gap in r²SCAN+rVV10 was typically 35 to 45% narrower than by G₀W₀ in our tests."], "structure": {"origin_choice": 2, "cell": {"a": 7.3, "b": 9.036, "c": 7.87}, "sites": [["N", "4e", 0.25, 0.0939, 0.1377], ["H", "2a", 0.25, 0.25, 0.7531], ["H", "4e", 0.25, 0.0072, 0.7242], ["H", "4e", 0.25, 0.5491, 0.3466], ["H", "4f", 0.6022, 0.25, 0.3739], ["H", "8g", 0.0256, 0.1533, 0.5266], ["H", "8g", 0.1296, 0.5924, 0.8825], ["H", "8g", 0.1284, 0.6182, 0.1703], ["Al", "2a", 0.25, 0.25, 0.2997], ["C", "2a", 0.25, 0.25, 0.8904], ["C", "4e", 0.25, 0.1109, 0.9698], ["C", "4e", 0.25, 0.5234, 0.8579], ["C", "4e", 0.25, 0.5553, 0.2082], ["C", "4f", 0.0279, 0.25, 0.4423]], "relaxed_in": "r²SCAN+rVV10", "starting_structure": "a measured one from the Crystallography Open Database"}, "values": {"electron_mass_mₑ": 4.4, "electron_masses_by_direction_mₑ": {"along a": 3.0, "along b": 3.1, "along c": "over 50"}, "electron_density_of_states_mass_mₑ": 5.2, "effective_density_of_conduction_states_at_300_K_per_cm3": 3e+20, "conduction_bottom_at": "Γ", "distance_to_the_next_conduction_band_eV": 0.18, "hole_mass_mₑ": 2.1, "hole_masses_by_direction_mₑ": {"along a": 1.3, "along b": 1.7, "along c": 14}, "hole_density_of_states_mass_mₑ": 2.5, "effective_density_of_valence_states_at_300_K_per_cm3": 9.6e+19, "valence_top_at": "zone-boundary point k = (0, 0, 0.5)", "distance_to_the_next_valence_band_eV": 0.27}, "ground_state": {"method": "r²SCAN+rVV10", "program": "dft", "energy_above_hull_meV_per_atom": 139, "magnetic_order": "none"}, "notes_on_the_results": {"notes": ["Electrons, whose edge lies at Γ: 2.98 mₑ along a, 3.08 along b and 53 along c, with a harmonic mean of 4.42. Their density-of-states mass, with all bands and valleys, is 5.24 mₑ. At the edge's own wavevector, the next band lies 0.64 eV higher. Among the states within 0.1 eV of the edge, that vertical distance falls to about 0.18 eV.", "The remaining notes are on the crystal's structure and ground state.", "Its volume ends 9% smaller than in the measured structure from which it began. The calculation leaves out thermal and zero-point expansion."]}, "run_times": {"this_property": ["r²SCAN+rVV10 single point with band energies, 7 runs (62 atoms, 24 k-points): from 5 s (bands at 2 k-points) to 34 s (bands at 320 k-points) on 16 vCPUs (AMD EPYC), summing to 2.1 min.", "BoltzTraP2, band interpolation and Boltzmann transport (62 atoms, 4 bands, 529 irreducible k-points): 10 s on 4 vCPUs (AMD EPYC).", "Together these used 35 vCPU-minutes."]}}